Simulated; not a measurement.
{"formula": "CaLaMn2O6", "space_group": "Pmn2_1", "property": "Bader charges", "method": {"name": "r²SCAN+U (U = 1.7 eV on Mn), with Bader's analysis of the density", "program": "our DFT code", "known_error": "In our tests on over 100 crystals, our DFT code's and VASP's mean charges of an element differed by 0.01 e in the median, and by about 0.3 e at most, in perchlorates, where our DFT code's match a calculation with all the electrons."}, "notes": ["A Bader charge is not an oxidation state: in a salt it's usually smaller, and in an alloy it also counts how the atoms share the space.", "Our own script averages the atoms' charges, and gives any maximum of the density on a bond between two like atoms of a non-metal or metalloid to those atoms.", "Electrons between the atoms, as in an electride, count as an atom's unless the density has a maximum there.", "The remaining notes are on the crystal's structure and ground state.", "r²SCAN+U can choose the wrong magnetic order, or give one to a crystal that really has none."], "caution": "The crystal's structure or ground state is in some doubt; see the notes after the results.", "values": {"mean_charges_e": {"Ca": 1.61, "La": 2.16, "Mn": 1.9, "O": -1.26}, "mean_basin_volumes_Å3": {"Ca": 11.5, "La": 16.8, "Mn": 6.9, "O": 11.7}}, "structure": {"cell": {"a": 7.64, "b": 5.427, "c": 5.423}, "sites": [["Ca", "2a", 0, 0.216, 0], ["La", "2a", 0, 0.729, 0.4889], ["Mn", "4b", 0.2495, 0.2507, 0.4926], ["O", "2a", 0, 0.2586, 0.563], ["O", "2a", 0, 0.7632, 0.9339], ["O", "4b", 0.2131, 0.4682, 0.211], ["O", "4b", 0.2188, 0.9743, 0.2678]], "relaxed_in": "r²SCAN+U (U = 1.7 eV on Mn)", "starting_structure": "a calculated one from the Alexandria database"}, "ground_state": {"method": "r²SCAN+U", "program": "our DFT code", "energy_above_hull_meV_per_atom": 0, "magnetic_order": "ferromagnetic"}, "notes_on_the_results": {"notes": ["The remaining notes are on the crystal's structure and ground state.", "The crystal comes out as a metal with its U, which suits insulators: a U favours moments, and an order of charges or orbitals that would open a gap can be missed."]}, "run_times": {"this_property": ["Our DFT code, r²SCAN+U single point with Bader charges (20 atoms, 400 k-points, spin-polarised): 84 s on 16 vCPUs (AMD EPYC)."]}}